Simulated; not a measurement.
{"formula": "GaN", "space_group": "P4_2/mnm", "property": "elastic stiffness", "method": {"name": "r²SCAN, from the stresses under strains of about 1% with the atoms relaxed, at 0 K", "program": "dft", "known_error": "In our tests of r²SCAN on semiconductors and insulators without moments, the bulk modulus was typically 6% from the measured one (167 crystals), and the shear modulus 4%, mostly too high (57)."}, "notes": ["The constants are the independent ones, in Voigt's notation, with x along a and y in the plane of a and b.", "The first three moduli are a polycrystal's, as Hill's means of Reuss's and Voigt's bounds, and they give the sound speeds and the Debye temperature. The hydrostatic bulk modulus is a single crystal's, in the limit of zero pressure. The minimum conductivity is Cahill's estimate of what vibrations alone would carry in the same solid fully disordered, at high temperature, and isn't the crystal's.", "An elastically stable crystal can still have unstable vibrations.", "The remaining notes are on the crystal's structure and ground state.", "The gap in r²SCAN is typically 20 to 30% too narrow, by our tests."], "structure": {"cell": {"a": 5.468, "c": 3.182}, "sites": [["Ga", "4f", 0.1792, 0.1792, 0], ["N", "4g", 0.1828, 0.8172, 0]], "relaxed_in": "r²SCAN", "starting_structure": "a calculated one from the Alexandria database"}, "values": {"bulk_modulus_GPa": 185, "shear_modulus_GPa": 94.0, "young_modulus_GPa": 241, "poisson_ratio": 0.28, "elastically_stable": true, "elastic_constants_GPa": {"C11": 276, "C12": 126, "C13": 121, "C33": 389, "C44": 90.9, "C66": 103}, "density_g_per_cm3": 5.84, "hydrostatic_bulk_modulus_GPa": 183, "bulk_modulus_bounds_GPa": [183, 186], "shear_modulus_bounds_GPa": [92.9, 95.2], "universal_anisotropy_index": 0.14, "bulk_over_shear_modulus": 1.96, "young_moduli_along_x_y_z_GPa": [205, 205, 316], "linear_compressibilities_along_x_y_z_per_TPa": [2.11, 2.11, 1.26], "longitudinal_sound_speed_km_per_s": 7.28, "transverse_sound_speed_km_per_s": 4.01, "mean_sound_speed_km_per_s": 4.47, "debye_temperature_K": 583, "minimum_lattice_thermal_conductivity_W_per_m_K": 1.6}, "measured": ["Measured on GaN (P63mc): Debye temperature 592 K (calorimetric, T→0 limit from published cryogenic heat capacities).", "Measured on GaN (wurtzite, P63mc): Debye temperature 636 K (0 K, from elastic constants, derived from measured elastic constants).", "Measured on GaN (P63mc): Debye temperature 600 K (298 K).", "Measured on GaN (P63mc): Poisson's ratio 0.23 (biaxial strain, survey of literature data, x-ray lattice strain).", "Measured on GaN (P63mc): Poisson's ratio 0.183 (298 K).", "Measured on GaN (P63mc): Poisson's ratio 0.255 (isotropic average of measured elastic constants).", "Measured on GaN (P63mc): Young's modulus 308 GPa (single crystal).", "Measured on GaN (wurtzite, P63mc): Young's modulus 287 GPa.", "Measured on GaN (P63mc): Young's modulus 320 GPa.", "Measured on GaN (P63mc): bulk modulus 204 GPa (300 K).", "Measured on GaN (wurtzite, P63mc): bulk modulus 207 GPa (single crystal, X-ray diffraction).", "Measured on GaN (P63mc): bulk modulus 210 GPa (isotropic average of measured elastic constants).", "Measured on GaN (hexagonal, P63mc): density 6.1 g/cm³ (293 K).", "Measured on GaN (P63mc): density 6.1 g/cm³ (298 K).", "Measured on GaN (P63mc): density 6.15 g/cm³ (298 K).", "Measured on GaN (wurtzite, P63mc): longitudinal speed of sound 8 km/s.", "Measured on GaN (P63mc): longitudinal speed of sound 7.799 km/s (single crystal, average of measured single-crystal elastic constants).", "Measured on GaN (P63mc): mean speed of sound 4.939 km/s (single crystal, average of measured single-crystal elastic constants).", "Measured on GaN (P63mc): shear modulus 120 GPa (isotropic average).", "Measured on GaN (P63mc): shear modulus 123 GPa (isotropic average of measured elastic constants).", "Measured on GaN (P63mc): shear modulus 118 GPa.", "Measured on GaN (P63mc): transverse speed of sound 4.444 km/s (single crystal, average of measured single-crystal elastic constants).", "Measured on GaN (P63mc): transverse speed of sound 4.44 km/s (from the single-crystal elastic constants)."], "ground_state": {"method": "r²SCAN", "program": "dft", "energy_above_hull_meV_per_atom": 56, "magnetic_order": "none"}, "notes_on_the_results": {"notes": ["The remaining notes are on the crystal's structure and ground state.", "The crystal lies 56 meV per atom above another structure of this formula, one from the Materials Project in space group P6_3mc."]}, "run_times": {"this_property": ["r²SCAN relaxation in a fixed cell for the elastic constants, 5 runs (8 atoms, 180 k-points): from 10 s (1 step) to 20 s (4 steps) on 4 vCPUs (AMD EPYC), summing to 71 s."]}}